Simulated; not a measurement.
{"formula": "Ba3Zn2Ga4", "space_group": "P-6m2", "property": "electric field gradients and quadrupole couplings", "method": {"name": "r²SCAN", "program": "dft", "known_error": "In our tests on 74 crystals, none a known magnet or with a U, 83 quadrupole couplings lay typically 10% from the measured ones, but small ones can be far off, and in four salts with nearly degenerate d orbitals Fe's Mössbauer splittings were mostly 1.6 to 3 times too large."}, "caution": "Some of these results are doubtful; see the notes after them.", "values": {"sites": null}, "structure": {"cell": {"a": 4.404, "c": 30.757}, "sites": [["Ba", "2g", 0, 0, 0.084], ["Ba", "2g", 0, 0, 0.2507], ["Ba", "2g", 0, 0, 0.4164], ["Zn", "1c", "1/3", "2/3", 0], ["Zn", "1e", "2/3", "1/3", 0], ["Zn", "2h", "1/3", "2/3", 0.3336], ["Ga", "1d", "1/3", "2/3", 0.5], ["Ga", "1f", "2/3", "1/3", 0.5], ["Ga", "2h", "1/3", "2/3", 0.1671], ["Ga", "2i", "2/3", "1/3", 0.1671], ["Ga", "2i", "2/3", "1/3", 0.3336]], "relaxed_in": "r²SCAN", "starting_structure": "a calculated one from the Alexandria database"}, "ground_state": {"method": "r²SCAN", "program": "dft", "energy_above_hull_meV_per_atom": 23, "magnetic_order": "ferrimagnetic", "kind_of_order_is_decided_in_this_method": false}, "notes_on_the_results": {"notes": ["The run for the nuclei lost most of the crystal's weak moments, so its values aren't those of the magnetic state.", "The gradients are for atoms at rest. Vzz is the tensor's principal value of largest size, in 10²¹ V/m², and η its asymmetry. C_Q is the size of eQVzz/h, for ⁶⁹Ga, which has spin 3/2 and Q = +171 mb (Stone, IAEA, INDC(NDS)-0833, 2021). A site's number counts its element's sites in the structure's order. None is given as a value, since a gradient at Ga didn't settle.", "At Ga1, Vzz = +3.60 along c and η = 0, so ⁶⁹Ga has C_Q = 14.9 MHz and its NQR line at 7.44 MHz. A coarser mesh of k-points changes it by 8%.", "At Ga2, Vzz = +3.26 along c and η = 0, so ⁶⁹Ga has C_Q = 13.5 MHz and its NQR line at 6.74 MHz. A coarser mesh of k-points changes it by 9%.", "At Ga3, Vzz = +3.24 along c and η = 0, so ⁶⁹Ga has C_Q = 13.4 MHz and its NQR line at 6.70 MHz. A coarser mesh of k-points changes it by 10%.", "At Ga4, Vzz = +3.01 along c and η = 0, so ⁶⁹Ga has C_Q = 12.4 MHz and its NQR line at 6.21 MHz. A coarser mesh of k-points changes it by 11%.", "The gradient at Ga5 didn't settle, since its Vzz of about +0.31 changes by 0.50 on a coarser mesh of k-points.", "By Löwdin's projections, Ga1's p orbital along the axis of Vzz holds 0.74 electrons, and the two across it 0.75 each on average; Ga2's p orbital along the axis of Vzz holds 0.74 electrons, and the two across it 0.75 each on average; Ga3's p orbital along the axis of Vzz holds 0.74 electrons, and the two across it 0.75 each on average. These counts move charge from anions to cations, so they compare only between sites with like neighbours, and to about 0.03 electron. In our tests an imbalance of under 0.2 electron followed the gradient poorly.", "Vzz at other sites: Ba1 −10.3, Ba2 −8.77, Ba3 −9.09, Zn1 +1.99, Zn2 +1.95, Zn3 +6.11.", "At another element's site that isn't called unsure, a coarser mesh of k-points may change the gradient by up to a quarter, or by 0.04 × 10²¹ V/m² where it is small.", "The remaining notes are on the crystal's structure and ground state.", "DFT often gives a metal weak moments that the real one lacks, so this one's may not be real."]}, "run_times": {"this_property": ["r²SCAN single point with electric field gradients (18 atoms, 675 k-points, spin-polarised): 5.3 min on 32 vCPUs (AMD EPYC).", "r²SCAN single point with electric field gradients (18 atoms, 242 k-points, spin-polarised): 7.5 min on 16 vCPUs (AMD EPYC).", "r²SCAN single point, 2 runs (18 atoms, 242 k-points, spin-polarised): 2.4 to 7.6 min each on 16 vCPUs (AMD EPYC).", "Together these used 7.5 vCPU-hours."]}}